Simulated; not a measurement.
{"formula": "Na2In", "space_group": "C222_1", "property": "relaxed structure and formation energy", "method": {"name": "r²SCAN", "program": "dft", "known_error": "On alloys and other crystals with few anions or none in our tests, it missed measured formation enthalpies by 0.05 eV per atom and volumes by 1.5% on average. Its competing phases and elements may have used any of our builds. Put on one zero, their energies agreed within 0.13 meV per atom in nine of ten, but about one magnetic run in fifty ended in another state."}, "notes": ["A learned potential took the relaxation's first steps, and DFT finished it. No distortion of lower symmetry was looked for, except any that an order of spins or orbitals brings, so the crystal may be unstable against one.", "The hull is built from a list of measured and predicted phases of these elements, in the same method. Most of those were relaxed by a learned potential and then loosely by DFT, which in a few left the potential's cell as it was.", "The states at the Fermi level are averaged over about 0.1 eV.", "A label such as Na1 counts that element's sites, in the structure's order.", "The formation energy is relative to bcc Na and tetragonal In."], "caution": "Some of these results are doubtful; see the notes after them.", "structure": {"cell": {"a": 8.787, "b": 13.744, "c": 11.632}, "sites": [["Na", "4a", 0.0888, 0, 0], ["Na", "4b", 0, 0.5663, 0.25], ["Na", "8c", 0.0887, 0.3622, 0.4171], ["Na", "8c", 0.1989, 0.1988, 0.1688], ["Na", "8c", 0.2256, 0.1223, 0.4577], ["In", "8c", 0.0435, 0.2128, 0.8775], ["In", "8c", 0.1742, 0.0523, 0.724]], "relaxed_in": "r²SCAN", "before_relaxation": {"source": "a calculated one from the Materials Project", "space_group": "C222_1", "cell": {"a": 8.799, "b": 13.723, "c": 11.605}, "sites": [["Na", "4a", 0.0904, 0, 0], ["Na", "4b", 0, 0.566, 0.25], ["Na", "8c", 0.0877, 0.3625, 0.4171], ["Na", "8c", 0.1972, 0.1991, 0.17], ["Na", "8c", 0.2252, 0.1224, 0.4572], ["In", "8c", 0.0433, 0.2128, 0.8779], ["In", "8c", 0.1749, 0.0525, 0.7245]]}}, "values": {"formation_energy_eV_per_atom": -0.18, "energy_above_hull_meV_per_atom": 0, "cohesive_energy_eV_per_atom": 1.7, "band_gap_eV": 0.0, "states_at_fermi_level_per_eV_per_atom": 0.08, "unenhanced_sommerfeld_coefficient_mJ_per_K2_per_mol_of_atoms": 0.18, "density_g_per_cm3": 3.04, "volume_Å3_per_atom": 29.27, "magnetic_order": "none", "dimensions_of_bonding": 3, "is_polar": false, "nearest_neighbours_Å": {"In–In": 3.06, "Na–In": 3.18, "Na–Na": 3.27}, "neighbours": {"Na1": "6 Na (2 at 3.27, 2 at 3.50 and 2 at 3.54 Å) and 6 In (2 at 3.28, 2 at 3.37 and 2 at 3.56 Å)", "Na2": "4 In (2 at 3.31 and 2 at 3.40 Å) and 8 Na (2 at 3.35, 4 at 3.50 and 2 at 4.07 Å)", "Na3": "3 In (1 at 3.28, 1 at 3.36 and 1 at 3.42 Å) and 10 Na at 3.50 to 4.25 Å [1 more In at 4.16 Å]", "Na4": "5 In at 3.31 to 3.67 Å and 9 Na at 3.35 to 4.14 Å", "Na5": "4 In at 3.18 to 3.29 Å and 8 Na (7 at 3.27 to 3.54 and 1 at 4.14 Å) [distorted icosahedron]", "In1": "3 In (2 at 3.06 and 1 at 3.15 Å) and 9 Na at 3.18 to 3.66 Å [icosahedron]", "In2": "3 In (1 at 3.06, 1 at 3.12 and 1 at 3.15 Å) and 8 Na at 3.23 to 3.67 Å"}, "lowest_mixture_of_other_formulas": [{"formula": "Na5In4", "space_group": "P-3m1", "share_of_atoms": 0.75, "formation_energy_eV_per_atom": -0.226, "structure_is_by_analogy": true}, {"formula": "Na", "share_of_atoms": 0.25}], "energy_above_that_mixture_meV_per_atom": -11}, "notes_on_the_results": {"notes": ["Learned potentials relaxed some other structures of this formula and put them higher, and DFT didn't calculate them, so one may still be lower. The nearest is in space group Cmcm, and is estimated to lie about 5 meV per atom higher.", "The relaxed crystal is itself among the listed phases, one from the Materials Project, and the Materials Project or the COD lists a sample in its space group.", "No moments survive from a start with parallel spins.", "It has no gap, as the valence and conduction bands overlap, by at least 0.39 eV."]}, "run_times": {"relaxation_and_ground_state": ["The learned potential PET-MAD, first guess at the structure, which DFT may not use (24 atoms): 9 s on 4 vCPUs (AMD EPYC).", "r²SCAN single point, 2 runs (24 atoms): 30 s (48 k-points, light settings) and 72 s (16 k-points, spin-polarised) on 4 vCPUs (AMD EPYC).", "r²SCAN single point, 2 runs (24 atoms): 14 s (48 k-points, spin-polarised, light settings) and 28 s (144 k-points) on 16 vCPUs (AMD EPYC).", "r²SCAN relaxation (24 atoms, 60 k-points, 4 steps): 23 s on 16 vCPUs (AMD EPYC).", "r²SCAN single point with band energies, 2 runs (24 atoms, 60 k-points): 17 s (bands at 8 k-points) and 47 s (bands at 79 k-points) on 16 vCPUs (AMD EPYC).", "Together these used 42 vCPU-minutes."]}}